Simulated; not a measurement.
{"property": "core-level binding energies and their shifts (XPS)", "surface": "bare Pd(111)", "species": "W(CO)6 (hexacarbonyltungsten), after a reaction on the surface. It is split into C5O5W (bonded to the surface's Pd) and CO (bonded to the surface's Pd). Within the adsorbate 1 W–C bond opened.", "structure_from": "r²SCAN+rVV10 in our DFT code relaxed it, after a search with a learned potential. That search was for the whole adsorbate and met this product on the way, so other products may lie lower, and the barrier to it wasn't calculated. In that functional it lies at -4.23 eV from the clean slab and the free adsorbate.", "series": ["Core levels of the products of the adsorption of compounds of W on bare Pd(111), changing the ligands", "Core levels of the products of the adsorption of W(CO)6 on the close-packed faces of bare metals, changing the metal"], "slab": "The slab was cut from the bulk crystal, with 4 atomic layers. The lowest 2 are held at the bulk's places. Here its cell has 64 Pd, W, 6 C and 6 O in all, on 1.05 nm², which makes 0.95 of the added species per nm².", "definition": "A binding energy is the energy that takes one electron out of that atom's core shell, with the other electrons relaxed and the nuclei held, as in the main line of an X-ray photoelectron spectrum (XPS). It counts from the Fermi level. For a shift from a gas, the clean face's work function is added. A shift is this line less the other, so that a positive one is a higher binding energy. Its initial-state part is the change in the depth of the shell's Kohn–Sham level without a hole, and its final-state part is the rest, which is negative where the hole is better screened. Satellites, multiplets and vibrations are left out.", "method": "Plane-wave PAW DFT in VASP 6.6.1, in r²SCAN, RPBE and PBEsol, all on that one structure, with a cutoff of 450 eV, real-space projectors, Gaussian smearing of 0.15 eV, a shifted 3×3 mesh, and the Coulomb kernel cut off across the vacuum. The PAW files are Pd, W_sv_GW, C and O. Each energy is the difference of two self-consistent total energies, with and without the hole (ΔSCF). The hole is spherical and has no spin, and the rest of the core is frozen. The runs have no spin. The electron goes to the Fermi level. Our own classical correction, for a charge and its mirror image with the calculated dipole, takes out the repulsion of the hole's periodic images. Charges are Bader's, from critic2, and count the hole's own. They're only a rough guide to a shift, since a hole makes its atom's basin swell, and the border between two atoms of one element moves easily. So a species' gain of Bader electrons overstates what the hole draws from the slab, most of all where its atom is bonded to the surface. A bond here is a distance within about 0.4 Å of the sum of two covalent radii.", "scale": "The calculation gives only differences, so each functional is made to match one measured line of each element, which no shift depends on: W 4f7/2 at 31.4 eV from the Fermi level in tungsten (as given by the X-Ray Data Booklet); C 1s at 290.84 eV in CH4 gas (as given by Wang and Chong, 2025); O 1s at 539.9 eV in H2O gas (as given by Ozaki et al., 2016); Pd 3d5/2 at 335.08 eV from the Fermi level in palladium (as given by NIST Technical Note 1289).", "known_errors": "Our lab check was on faces of metals, clean and with atoms or small molecules. r²SCAN missed 19 measured shifts of the substrate's own top atoms by 0.07 eV on average, or 20% of their mean size (RPBE by 0.06 eV and PBEsol by 0.06 eV), and by 0.1 at most, and had the right sign in 15 of the 15 of 0.2 eV or more. It missed 34 binding energies by 0.20 eV on average, or 0.05% (RPBE by 0.26 eV and PBEsol by 0.27 eV), and by 0.7 at most. In a change of those from one species or surface to another it missed by 0.29 eV, or 23% of the changes' mean size. That met our own marks. It had no case like this one, with such a species on this sort of substrate, so these values' errors may be larger. A transition metal's own line in a compound is less sure: r²SCAN missed 6 measured shifts of Ti, Cr, Fe and Co between gases by 0.45 eV on average, or 18% (HSE06 by 0.30 eV). The scale of W is set in a metallic crystal, and carries over to other materials less well. On such scales r²SCAN's binding energies of gases were off from measurements by -0.1 to +0.1 eV for Sn, -1.2 to -0.3 eV for Ti, -1.1 to -0.3 eV for Cr, +0.3 to +0.4 eV for Fe and +0.2 to +0.9 eV for Co (at most 0.3%), and no other element was tested. A distance between such a line and another element's has that error too, and shifts between like compounds should be surer. On the molecules by which we chose the PAW files, r²SCAN's shifts differed on average from those of all-electron PySCF, whose whole core relaxes, by 0.07 eV for W (1%; 4 molecules; 0.03 eV in the final-state part alone), 0.05 eV for C (1%; 10 molecules; 0.03 eV in the final-state part alone), 0.03 eV for O (2%; 8 molecules; 0.05 eV in the final-state part alone) and 0.12 eV for Pd (in a shift of only 0.0; 2 molecules; 0.01 eV in the final-state part alone). In tests on Al, Cu or Ru, a line moved by 0.02 eV on average and 0.07 at most with the holes twice as far apart, at the same coverage (6 holes, in PBEsol); by 0.01 eV on average and 0.02 at most with a finer k-mesh (6 holes, in PBEsol); by 0.04 eV on average and 0.14 at most with a cutoff of 600 eV and exact projectors (6 holes, in r²SCAN). At the top of a tall species the holes' distance moved one by 0.11 eV. No thicker slab of a metal was tested. No shift of a surface species from a free molecule was checked against measurements, and such a one also has the error of the face's vacuum level. The lines are for this coverage, and include the field of the species in the other cells. In three PBEsol tests outside metals, a quarter of the coverage moved a line by 0.14 to 0.37 eV, or 14 to 27% of the species' change to the vacuum level. A line also depends on its structure: bonds 0.02 Å shorter moved one molecule's Hf 4f by 0.22 eV.", "substrate": {"about": "Its own lines are of a hole in a supercell of 64 atoms of the bulk crystal, at the slab's calculated lattice. The scales' crystals have lattices of their own, so even a pure metal's line can differ a little from the one that sets its scale.", "binding_energy_eV": {"Pd 3d5/2": {"r²SCAN": 335.09, "RPBE": 335.09, "PBEsol": 335.09}}, "clean_face's_work_function_eV": {"r²SCAN": 5.28, "RPBE": 5.08, "PBEsol": 5.4}, "work_function_with_the_species_in_r²SCAN_eV": 5.71}, "lines": [{"line": "W 4f7/2", "atom": "W1", "which_is": "W in C5O5W, bonded to 5 C, and to 2 Pd of the surface", "atoms_like_it_with_itself": 1, "bond_lengths_ang": {"C": [2.03, 2.05, 2.08, 2.1, 2.11], "surface Pd": [2.58, 2.61]}, "height_over_the_clean_face's_outermost_heavy_atom_ang": 2.1, "binding_energy_eV": {"r²SCAN": 31.04, "RPBE": 31.06, "PBEsol": 31.02}, "in_r²SCAN": {"bader_charge_without_and_with_the_hole_e": [1.57, 1.19], "species'_gain_of_bader_electrons_with_the_hole": 1.03, "correction_for_the_hole's_images_already_included_eV": 0.0}}, {"line": "C 1s", "atom": "C2", "which_is": "C in CO, bonded to O, and to 3 Pd of the surface", "atoms_like_it_with_itself": 1, "bond_lengths_ang": {"O": [1.17], "surface Pd": [2.05, 2.05, 2.05]}, "height_over_the_clean_face's_outermost_heavy_atom_ang": 1.4, "binding_energy_eV": {"r²SCAN": 285.54, "RPBE": 285.5, "PBEsol": 285.7}, "in_r²SCAN": {"bader_charge_without_and_with_the_hole_e": [0.89, 0.19], "species'_gain_of_bader_electrons_with_the_hole": 1.16, "correction_for_the_hole's_images_already_included_eV": 0.0}}, {"line": "O 1s", "atom": "O3", "which_is": "O in C5O5W, bonded to C", "atoms_like_it_with_itself": 4, "bond_lengths_ang": {"C": [1.16]}, "height_over_the_clean_face's_outermost_heavy_atom_ang": 3.0, "binding_energy_eV": {"r²SCAN": 531.2, "RPBE": 531.19, "PBEsol": 531.25}, "in_r²SCAN": {"bader_charge_without_and_with_the_hole_e": [-1.12, -0.73], "species'_gain_of_bader_electrons_with_the_hole": 0.84, "range_of_the_like_atoms'_initial-state_shifts_from_this_one_eV": [-0.01, 0.53], "correction_for_the_hole's_images_already_included_eV": -0.01}}, {"line": "O 1s", "atom": "O4", "which_is": "O in C5O5W, bonded to C", "atoms_like_it_with_itself": 1, "bond_lengths_ang": {"C": [1.14]}, "height_over_the_clean_face's_outermost_heavy_atom_ang": 5.2, "doubt": "The hole draws much of an electron from the slab, although it lies over 4 Å above the surface. That state may be weak in a spectrum, whose main line would then lie higher.", "binding_energy_eV": {"r²SCAN": 532.43, "RPBE": 532.37, "PBEsol": 532.44}, "in_r²SCAN": {"bader_charge_without_and_with_the_hole_e": [-1.09, -0.7], "species'_gain_of_bader_electrons_with_the_hole": 0.93, "correction_for_the_hole's_images_already_included_eV": -0.03}}, {"line": "C 1s", "atom": "C5", "which_is": "C in C5O5W, bonded to O and W, and to Pd of the surface", "atoms_like_it_with_itself": 3, "bond_lengths_ang": {"O": [1.16], "W": [2.1], "surface Pd": [2.14]}, "height_over_the_clean_face's_outermost_heavy_atom_ang": 2.4, "binding_energy_eV": {"r²SCAN": 285.45, "RPBE": 285.35, "PBEsol": 285.55}, "in_r²SCAN": {"bader_charge_without_and_with_the_hole_e": [0.78, 0.15], "species'_gain_of_bader_electrons_with_the_hole": 0.98, "range_of_the_like_atoms'_initial-state_shifts_from_this_one_eV": [-0.01, 0.21], "correction_for_the_hole's_images_already_included_eV": 0.0}}, {"line": "C 1s", "atom": "C6", "which_is": "C in C5O5W, bonded to O and W", "atoms_like_it_with_itself": 2, "bond_lengths_ang": {"O": [1.15], "W": [2.05]}, "height_over_the_clean_face's_outermost_heavy_atom_ang": 2.5, "binding_energy_eV": {"r²SCAN": 285.62, "RPBE": 285.47, "PBEsol": 285.68}, "in_r²SCAN": {"bader_charge_without_and_with_the_hole_e": [0.83, 0.18], "species'_gain_of_bader_electrons_with_the_hole": 0.94, "range_of_the_like_atoms'_initial-state_shifts_from_this_one_eV": [0.0, 0.21], "correction_for_the_hole's_images_already_included_eV": 0.0}}, {"line": "O 1s", "atom": "O7", "which_is": "O in CO, bonded to C", "atoms_like_it_with_itself": 1, "bond_lengths_ang": {"C": [1.17]}, "height_over_the_clean_face's_outermost_heavy_atom_ang": 2.6, "binding_energy_eV": {"r²SCAN": 530.66, "RPBE": 530.69, "PBEsol": 530.76}, "in_r²SCAN": {"bader_charge_without_and_with_the_hole_e": [-1.09, -0.71], "species'_gain_of_bader_electrons_with_the_hole": 0.91, "correction_for_the_hole's_images_already_included_eV": 0.0}}, {"line": "Pd 3d5/2", "atom": "Pd8", "which_is": "surface Pd bonded to 9 Pd, and to C and W of the species", "atoms_like_it_with_itself": 1, "bond_lengths_ang": {"Pd": "2.66 to 3.06", "species C": [2.19], "species W": [2.61]}, "height_over_the_clean_face's_outermost_heavy_atom_ang": 0.0, "binding_energy_eV": {"r²SCAN": 335.83, "RPBE": 335.76, "PBEsol": 335.73}, "shifts": [{"from": "the substrate's own line", "eV": {"r²SCAN": 0.74, "RPBE": 0.68, "PBEsol": 0.65}, "initial-state_part_in_r²SCAN_eV": 0.4, "final-state_part_in_r²SCAN_eV": 0.34}], "in_r²SCAN": {"bader_charge_without_and_with_the_hole_e": [-0.08, 0.11], "correction_for_the_hole's_images_already_included_eV": 0.0}}, {"line": "Pd 3d5/2", "atom": "Pd9", "which_is": "surface Pd bonded to 9 Pd, and to C of the species", "atoms_like_it_with_itself": 5, "bond_lengths_ang": {"Pd": "2.72 to 2.84", "species C": [2.05]}, "height_over_the_clean_face's_outermost_heavy_atom_ang": 0.1, "binding_energy_eV": {"r²SCAN": 335.51, "RPBE": 335.46, "PBEsol": 335.42}, "shifts": [{"from": "the substrate's own line", "eV": {"r²SCAN": 0.42, "RPBE": 0.37, "PBEsol": 0.34}, "initial-state_part_in_r²SCAN_eV": -0.05, "final-state_part_in_r²SCAN_eV": 0.47}], "in_r²SCAN": {"bader_charge_without_and_with_the_hole_e": [0.07, 0.26], "range_of_the_like_atoms'_initial-state_shifts_from_this_one_eV": [-0.02, 0.05], "correction_for_the_hole's_images_already_included_eV": 0.0}}, {"line": "Pd 3d5/2", "atom": "Pd10", "which_is": "surface Pd bonded to 9 Pd, and to W of the species", "atoms_like_it_with_itself": 1, "bond_lengths_ang": {"Pd": "2.65 to 3.06", "species W": [2.58]}, "height_over_the_clean_face's_outermost_heavy_atom_ang": -0.1, "binding_energy_eV": {"r²SCAN": 335.57, "RPBE": 335.52, "PBEsol": 335.49}, "shifts": [{"from": "the substrate's own line", "eV": {"r²SCAN": 0.49, "RPBE": 0.43, "PBEsol": 0.41}, "initial-state_part_in_r²SCAN_eV": 0.24, "final-state_part_in_r²SCAN_eV": 0.25}], "in_r²SCAN": {"bader_charge_without_and_with_the_hole_e": [-0.12, 0.07], "correction_for_the_hole's_images_already_included_eV": 0.0}}], "agreement_of_the_functionals": {"shifts_whose_sign_they_agree_on": 3, "shifts_whose_sign_they_disagree_on": 0, "their_mean_span": "0.09 eV, or 16% of the shifts' mean size"}, "clean_face's_top_atoms'_binding_energies_in_r²SCAN_eV": ["Pd bonded to 9 Pd, 0.0 Å deep: 334.83", "Pd bonded to 12 Pd, 2.2 Å deep: 335.02"], "structure": {"about": "In Å, with z along the outward normal. The atoms with lines are numbered, and the rest of the species and the slab's nearest atoms follow.", "cell_ang": [[11.004, 0.0, 0.0], [-5.502, 9.529, 0.0], [0.0, 0.0, 22.0]], "atoms": ["W1 0.00 0.00 0.00", "C2 -4.90 -0.46 -0.68", "O3 2.65 -1.55 0.91", "O4 -0.26 -0.35 3.14", "C5 1.79 -1.06 0.30", "C6 1.05 1.71 0.40", "O7 -4.88 -0.48 0.49", "Pd8 -0.83 -1.38 -2.06", "Pd9 -6.29 -1.24 -1.96", "Pd10 0.68 1.28 -2.13", "C -1.76 1.13 0.30", "O -2.55 1.72 0.92", "C -1.06 -1.79 0.08", "O -1.61 -2.74 0.48", "O 1.61 2.64 0.78", "C -0.16 -0.21 2.01", "Pd -3.54 -1.26 -2.00", "Pd -4.87 1.15 -1.95", "Pd -2.03 1.13 -1.83", "Pd 1.93 -1.19 -1.83", "Pd 2.03 3.56 -2.08", "Pd -2.16 -3.68 -2.06", "Pd 2.03 1.94 -4.35", "Pd -0.76 1.94 -4.30", "Pd -0.74 -2.84 -4.33", "Pd 3.38 1.17 -2.09", "Pd -0.77 3.57 -2.07", "Pd 0.63 -3.67 -2.09", "Pd -7.64 -3.61 -2.05", "Pd -2.12 -0.44 -4.28", "Pd 0.63 -0.45 -4.28", "Pd -7.64 -0.46 -4.26", "Pd -4.90 -3.64 -2.08", "Pd -6.25 -2.82 -4.31", "Pd -4.88 -0.45 -4.29", "Pd -3.48 3.51 -2.05"]}, "run_times": ["the ground state of a slab in VASP, in PBEsol and then RPBE and then r²SCAN (77 atoms): 3,477 s on 16 vCPUs (AMD EPYC).", "a core hole of a slab in VASP, in PBEsol and then RPBE and then r²SCAN, 10 runs (77 atoms): 2,356 to 4,289 s each on 16 vCPUs (AMD EPYC, Intel Xeon)."]}